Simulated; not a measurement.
{"material": "A free film of monoclinic (P2₁/c) Hf0.5Zr0.5O2 with (-111) faces, 6 layers of cations thick, at its crystal's own lattice, bare, doped with 1 × (2 Gd for Hf and 1 O vacancy) in the cell", "series": ["A free film of a compound in the phase monoclinic (P2₁/c) with (-111) faces, 6 layers of cations thick, at its crystal's own lattice, bare, doped with 1 × (2 Gd for the host's cation and 1 O vacancy) in the cell. What changes is the compound.", "A free film of monoclinic (P2₁/c) Hf0.5Zr0.5O2 with (-111) faces, 6 layers of cations thick, at its crystal's own lattice, bare, doped with 1 × (a dopant's neutral group) in the cell. What changes is the dopant.", "A free film of monoclinic (P2₁/c) Hf0.5Zr0.5O2 with (-111) faces, 6 layers of cations thick, at its crystal's own lattice, with both faces ended alike, doped with 1 × (2 Gd for Hf and 1 O vacancy) in the cell. What changes is the ending.", "A free film of Hf0.5Zr0.5O2, 6 layers of cations thick, with 4 in each, at its crystal's own lattice, doped with 1 × (2 Gd for Hf and 1 O vacancy) in the cell. What changes is the phase and its face."], "method": "Plane-wave PAW DFT in VASP 6.6.1, with static nuclei and a 600 eV cutoff, on a neutral periodic film of Zr12Hf10Gd2O47 with 14 Å of vacuum and a dipole correction. It was cut from the crystal's r²SCAN+rVV10 structure (indexed on a cell of 5.107, 5.209 and 5.268 Å at 90.0°, 99.2° and 90.0°), with a face of 6.726 × 7.295 Å at 63.6°. Hf and Zr fill alternate planes, which cross the film. The 4f shell of Gd is held in the core. Energies are on a 1×2 k-mesh that is shifted off Γ. Levels are on a 2×2 one with Γ, which can miss a band's edge, and so are HSE06's energies, as differences from r²SCAN+rVV10's. One-shot HSE06 is HSE06's energy and levels on r²SCAN+rVV10's orbitals, without self-consistency. There is no vibrational energy, substrate or electrode. The cell has 24 cation sites, 4 in each layer, so the dopants aren't dilute. At each depth the learned potential PET-MAD, with an electrostatic term of ours, searched their sites and surroundings, from the undoped film's r²SCAN+rVV10 structure. The dopants stay in the named layers of cations, or for an anion beside them, and anything that only balances their charge may lie about a layer further. The middle is only 2 layers under a face's, so it isn't the bulk. It is both central layers, which dopants may share, so the sign of the vacuum's step there can depend on which the search took. A dopant may also take a Zr's place, and that Zr then takes a nearby Hf's in its layer. r²SCAN+rVV10 relaxed the lowest few, with every atom free and steps from PET-MAD, and the other functionals' values are single points on the lowest that keeps the phase, or failing that the lowest. For the solution energy the undoped film takes up 2 cations of bixbyite Gd2O3 and gives off 2 cations of monoclinic HfO2. By our own mark, a doped film keeps its phase if the bonds of the half of its cations that lie furthest from the dopants are, as vectors, within 0.16 Å of the undoped film's on average.", "known_errors": ["r²SCAN+rVV10's segregation energies, against 4 estimated from annealed surfaces (Y in ZrO2 and Al2O3, Ca in MgO and Mg in Al2O3): 143% off on average (our mark is 50%), and 3 are too large in size; 4 of 4 have the right sign. This missed our marks. Their trends across dopants, and the solution energies, are unchecked.", "The crystals' ionisation energies in HSE06, one-shot or self-consistent, against 9 from photoemission on oxides and GaN: 7% off on average (our mark is 10%), and 3 are too large in size; the changes between them are 71% off (mark 50%), and 24 of 27 go the right way. This missed our marks.", "A search with twice the effort, from another seed, found a lower form, by over 0.05 eV a cell, in 3 of 35 of the dopants' depths that keep their phase. The largest gain was 1.05 eV a cell, or 70% of their mean solution energy.", "In PBEsol, Quantum ESPRESSO's energies for each area differ from VASP's by 1.1% on average, in 82 of our bare films.", "On average over the 306 of our bare Hf0.5Zr0.5O2 films that had both, one-shot HSE06 differs from self-consistent HSE06 by 0.2% in the energy for each area, +0.05 eV (+0.6%) in the ionisation energy and +0.13 eV (+2.4%) in the gap.", "A dopant's own empty level may be further off. One-shot gaps are wider than self-consistent ones by 10% in TiO2, 32% in CeO2, and within 5% of them in our other compounds that had both.", "A doped film often has several nearly tied forms, and which is lowest can change the vacuum's step by 1 eV, or as much as its whole size."], "doubts": ["Some of these results are doubtful; see the notes after them."], "thickness_at_the_crystal's_density_nm": 1.89, "segregation_energy_eV_per_Gd": {"about": "The film's energy with the dopants there, over that with them in its middle.", "in the top layer": {"r²SCAN+rVV10": -1.16, "r²SCAN": -1.136, "PBEsol": -1.078, "LDA": -1.11, "one-shot HSE06": -1.122, "methods_agree_on_the_sign": "yes"}, "in the second layer": {"r²SCAN+rVV10": -0.548, "r²SCAN": -0.499, "PBEsol": -0.508, "LDA": -0.615, "one-shot HSE06": -0.5, "methods_agree_on_the_sign": "yes"}}, "about_the_edges": "Against the vacuum beside each face. The film's own edges are its last filled and first empty levels, wherever in the film they lie.", "the_undoped_film's_own_edges_eV": {"r²SCAN+rVV10": {"top": {"ionisation_energy": 6.82, "electron_affinity": 2.87}, "bottom": {"ionisation_energy": 6.84, "electron_affinity": 2.89}, "gap": 3.95}, "one-shot HSE06": {"top": {"ionisation_energy": 7.57, "electron_affinity": 2.43}, "bottom": {"ionisation_energy": 7.59, "electron_affinity": 2.44}, "gap": 5.15}}, "about_the_sites": "Coordinations are Hoppe's effective ones, with their weighted bond lengths, and charges are Bader's. A vacancy's place is the undoped film's O site that is left over when the others are paired with the doped film's anions. Those often move so that two or more sites share the vacancy, and another of them, a few Å away, could then as well have been given.", "with_the_dopants": {"in the top layer": {"search": "PET-MAD relaxed 802 starts, of which 1 left the phase, and r²SCAN+rVV10 relaxed 2. Of PET-MAD's starts, 6 came from the forms that like dopants or hosts take. The others ended +0.31 eV from this one.", "r²SCAN+rVV10_change_in_the_bonds_far_from_them_A": 0.01, "that_change_in_each_layer_from_the_top_A": [0.46, 0.08, 0.02, 0.01, 0.01, 0.0], "solution_energy_eV_per_Gd": {"r²SCAN+rVV10": -0.427, "r²SCAN": -0.384, "PBEsol": -0.392, "LDA": -0.472, "one-shot HSE06": -0.397, "methods_agree_on_the_sign": "yes"}, "change_from_the_undoped_film_in_the_top's_vacuum_over_the_bottom's_eV": {"r²SCAN+rVV10": -1.16, "r²SCAN": -1.16, "PBEsol": -1.11, "LDA": -1.11}, "the_film's_own_edges_eV": {"r²SCAN+rVV10": {"top": {"ionisation_energy": 5.66, "electron_affinity": 1.77}, "bottom": {"ionisation_energy": 6.83, "electron_affinity": 2.94}, "gap": 3.89}, "one-shot HSE06": {"top": {"ionisation_energy": 6.42, "electron_affinity": 1.46}, "bottom": {"ionisation_energy": 7.59, "electron_affinity": 2.63}, "gap": 4.95}}, "r²SCAN+rVV10_sites": [{"what": "Gd", "depth_under_the_top_layer_A": -0.26, "coordination": 5.9, "bond_A": 2.305, "bader_charge_e": 2.12}, {"what": "Gd", "depth_under_the_top_layer_A": -0.41, "distances_to_those_before_A": [3.52], "coordination": 5.0, "bond_A": 2.238, "bader_charge_e": 2.1}, {"what": "O vacancy", "depth_under_the_top_layer_A": -1.18, "distances_to_those_before_A": [3.74, 2.1]}]}, "in the second layer": {"search": "PET-MAD relaxed 879 starts, of which 2 left the phase, and r²SCAN+rVV10 relaxed 2. Of PET-MAD's starts, 11 came from the forms that like dopants or hosts take. The others ended +0.11 eV from this one.", "r²SCAN+rVV10_change_in_the_bonds_far_from_them_A": 0.08, "that_change_in_each_layer_from_the_top_A": [0.8, 0.51, 0.25, 0.12, 0.06, 0.05], "solution_energy_eV_per_Gd": {"r²SCAN+rVV10": 0.186, "r²SCAN": 0.253, "PBEsol": 0.178, "LDA": 0.024, "one-shot HSE06": 0.225, "methods_agree_on_the_sign": "too close to tell"}, "change_from_the_undoped_film_in_the_top's_vacuum_over_the_bottom's_eV": {"r²SCAN+rVV10": -0.33, "r²SCAN": -0.34, "PBEsol": -0.33, "LDA": -0.33}, "the_film's_own_edges_eV": {"r²SCAN+rVV10": {"top": {"ionisation_energy": 6.47, "electron_affinity": 2.4}, "bottom": {"ionisation_energy": 6.81, "electron_affinity": 2.75}, "gap": 4.06}, "one-shot HSE06": {"top": {"ionisation_energy": 7.22, "electron_affinity": 1.94}, "bottom": {"ionisation_energy": 7.56, "electron_affinity": 2.29}, "gap": 5.27}}, "r²SCAN+rVV10_sites": [{"what": "Gd", "depth_under_the_top_layer_A": 2.93, "coordination": 7.2, "bond_A": 2.321, "bader_charge_e": 2.12}, {"what": "Gd", "depth_under_the_top_layer_A": 2.98, "distances_to_those_before_A": [3.66], "coordination": 7.1, "bond_A": 2.306, "bader_charge_e": 2.12}, {"what": "O vacancy", "depth_under_the_top_layer_A": -0.42, "distances_to_those_before_A": [4.96, 4.54]}]}, "in the middle": {"search": "PET-MAD relaxed 949 starts, of which 9 left the phase, and r²SCAN+rVV10 relaxed 3. Of PET-MAD's starts, 9 came from the forms that like dopants or hosts take. The others ended +0.02 and +0.21 eV from this one.", "r²SCAN+rVV10_change_in_the_bonds_far_from_them_A": 0.06, "that_change_in_each_layer_from_the_top_A": [0.01, 0.01, 0.06, 0.5, 0.26, 0.17], "solution_energy_eV_per_Gd": {"r²SCAN+rVV10": 0.733, "r²SCAN": 0.753, "PBEsol": 0.687, "LDA": 0.639, "one-shot HSE06": 0.725, "methods_agree_on_the_sign": "yes"}, "change_from_the_undoped_film_in_the_top's_vacuum_over_the_bottom's_eV": {"r²SCAN+rVV10": 0.49, "r²SCAN": 0.49, "PBEsol": 0.44, "LDA": 0.45}, "the_film's_own_edges_eV": {"r²SCAN+rVV10": {"top": {"ionisation_energy": 6.89, "electron_affinity": 3.4}, "bottom": {"ionisation_energy": 6.4, "electron_affinity": 2.92}, "gap": 3.49}, "one-shot HSE06": {"top": {"ionisation_energy": 7.64, "electron_affinity": 3.0}, "bottom": {"ionisation_energy": 7.15, "electron_affinity": 2.52}, "gap": 4.64}}, "r²SCAN+rVV10_sites": [{"what": "Gd", "depth_under_the_top_layer_A": 9.43, "coordination": 6.2, "bond_A": 2.274, "bader_charge_e": 2.11}, {"what": "Gd", "depth_under_the_top_layer_A": 9.27, "distances_to_those_before_A": [3.59], "coordination": 6.8, "bond_A": 2.312, "bader_charge_e": 2.11}, {"what": "O vacancy", "depth_under_the_top_layer_A": 9.75, "distances_to_those_before_A": [1.9, 3.68]}]}}, "r²SCAN+rVV10_structure_with_the_dopants_in_the_top_layer": {"cell_A": [[6.726, 0.0, 0.0], [3.239, 6.537, 0.0], [0.0, 0.0, 32.0]], "fractional_positions": {"O": "0.3464 0.4872 0.7811; 0.8304 0.9645 0.7792; 0.1047 0.1586 0.7714; 0.8142 0.5544 0.7625; 0.4856 0.1626 0.7277; 0.0487 0.6914 0.7194; 0.4386 0.7929 0.7145; 0.7941 0.2284 0.6921; 0.1473 0.3489 0.6797; 0.7119 0.8737 0.6700; 0.3951 0.5167 0.6569; 0.1214 0.8926 0.6461; 0.7960 0.5430 0.6307; 0.3571 0.0669 0.6257; 0.7167 0.1835 0.6130; 0.0991 0.5878 0.5906; 0.4561 0.7157 0.5806; 0.0120 0.2406 0.5738; 0.6999 0.8854 0.5599; 0.4229 0.2605 0.5458; 0.1010 0.9103 0.5324; 0.6632 0.4332 0.5261; 0.0167 0.5558 0.5138; 0.4035 0.9548 0.4935; 0.7613 0.0824 0.4818; 0.3175 0.6076 0.4748; 0.0040 0.2527 0.4610; 0.7268 0.6267 0.4468; 0.4057 0.2773 0.4339; 0.9675 0.8001 0.4277; 0.3222 0.9233 0.4155; 0.7055 0.3242 0.3943; 0.0684 0.4480 0.3833; 0.6208 0.9764 0.3765; 0.3114 0.6185 0.3630; 0.0321 0.9963 0.3486; 0.7141 0.6456 0.3352; 0.2721 0.1694 0.3285; 0.6280 0.2805 0.3162; 0.0205 0.6875 0.2966; 0.3727 0.8224 0.2859; 0.9246 0.3481 0.2795; 0.6064 0.9891 0.2560; 0.3385 0.3499 0.2457; 0.0306 0.0225 0.2359; 0.5710 0.5320 0.2328; 0.9463 0.6616 0.2189", "Gd": "0.1952 0.8246 0.7646; 0.7126 0.2937 0.7600", "Zr": "0.1644 0.3793 0.7472; 0.7139 0.8361 0.7359; 0.0404 0.6531 0.6524; 0.9916 0.2057 0.6418; 0.3414 0.0238 0.5561; 0.3016 0.5736 0.5418; 0.6466 0.3897 0.4570; 0.6041 0.9394 0.4438; 0.9512 0.7593 0.3586; 0.9080 0.3112 0.3454; 0.2493 0.1261 0.2634; 0.2008 0.6765 0.2458", "Hf": "0.5143 0.2092 0.6629; 0.4716 0.7588 0.6500; 0.8155 0.5752 0.5637; 0.7761 0.1251 0.5504; 0.1217 0.9428 0.4651; 0.0797 0.4931 0.4518; 0.4256 0.3097 0.3672; 0.3889 0.8557 0.3525; 0.7371 0.6756 0.2641; 0.6897 0.2341 0.2552"}}, "notes_on_the_results": {"doubts": ["With the dopants in the second layer, the O vacancy has ended at or partly at the top face, so the values there include its own segregation."]}, "run_times": ["a crystal's r²SCAN+rVV10 relaxation in VASP, with steps from PET-MAD, 2 runs (12 atoms): 255 to 473 s each on 16 vCPUs (AMD EPYC).", "a search of the faces with the learned potential PET-MAD, 2 runs (72 atoms): 281 to 416 s each on 16 vCPUs (AMD EPYC, Intel Xeon).", "a film's r²SCAN+rVV10 relaxation in VASP, with steps from PET-MAD, 8 runs (71 to 72 atoms): 645 to 1,387 s each on 16 vCPUs (AMD EPYC, Intel Xeon).", "a search of the dopants' sites with the learned potential PET-MAD, 12 runs (71 atoms): 248 to 566 s each on 32 vCPUs (AMD EPYC, Intel Xeon).", "a search of the dopants' sites with the learned potential PET-MAD, 6 runs (71 atoms): 25 to 118 s each on 8 vCPUs (AMD EPYC, Intel Xeon).", "a film's single points in VASP, in r²SCAN+rVV10, r²SCAN, PBEsol and the LDA, with Bader's charges by critic2, 4 runs (71 to 72 atoms): 1,444 to 1,818 s each on 16 vCPUs (AMD EPYC).", "a film's one-shot HSE06 single point in VASP, after one in r²SCAN+rVV10, 4 runs (71 to 72 atoms): 952 to 1,668 s each on 32 vCPUs (AMD EPYC, Intel Xeon).", "a crystal's single points in VASP, in r²SCAN+rVV10, r²SCAN, PBEsol and the LDA, with Bader's charges by critic2 (12 atoms): 233 s on 8 vCPUs (AMD EPYC).", "a crystal's one-shot HSE06 single point in VASP, after one in r²SCAN+rVV10, 2 runs (12 atoms): 135 to 269 s each on 8 vCPUs (AMD EPYC).", "a crystal's r²SCAN+rVV10 relaxation in VASP, with steps from PET-MAD (40 atoms): 1,020 s on 32 vCPUs (Intel Xeon).", "a crystal's single points in VASP, in r²SCAN+rVV10, r²SCAN, PBEsol and the LDA, with Bader's charges by critic2 (40 atoms): 700 s on 32 vCPUs (AMD EPYC).", "a crystal's one-shot HSE06 single point in VASP, after one in r²SCAN+rVV10 (40 atoms): 790 s on 16 vCPUs (AMD EPYC).", "a crystal's single points in VASP, in r²SCAN+rVV10, r²SCAN, PBEsol and the LDA, with Bader's charges by critic2 (12 atoms): 176 s on 16 vCPUs (AMD EPYC)."]}